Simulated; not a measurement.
{"formula": "In4Se3", "space_group": "Pnnm", "property": "point defect", "of": {"defect": "interstitial H"}, "method": {"name": "r²SCAN+rVV10 supercell at one k-point, searched from several starting structures in PBEsol, corrected for its size, and set against HSE06's band edges", "program": "VASP 6.6.1, with our DFT code for the band edges and the permittivity, and pydefect 0.10.1 for the correction", "known_error": "Hydrogen's levels were 0.07 eV from measured ones on average in eight semiconductors; formation energies were 0.5 eV off for Schottky and Frenkel pairs, nearly all in halides, and a like calculation of neutral oxygen vacancies was 0.8 eV off."}, "notes": ["H₂ is taken as no richer than at 1000 K and 1 bar, and all else is at 0 K.", "Only its likeliest places were calculated, so a lower one may have been missed. Only the nearest neighbours are listed, so longer bonds may be left out."], "caution": "Some of these results are doubtful; see the notes after them.", "structure": {"cell": {"a": 12.369, "b": 15.302, "c": 4.099}, "sites": [["In", "4g", 0.0251, 0.1865, 0], ["In", "4g", 0.1048, 0.4253, 0], ["In", "4g", 0.1434, 0.0327, 0], ["In", "4g", 0.1607, 0.7099, 0], ["Se", "4g", 0.3432, 0.4241, 0], ["Se", "4g", 0.3484, 0.0957, 0], ["Se", "4g", 0.3609, 0.7704, 0]], "relaxed_in": "r²SCAN+rVV10", "starting_structure": "a calculated one from the Materials Project"}, "values": {"host_band_gap_eV": 0.6, "stable_charges": [1, 0], "transition_levels": [{"charges": "+1/0", "above_valence_band_eV": 0.59, "below_conduction_band_eV": 0.0, "kind": "shallow donor"}], "formation_energy_with_fermi_level_at_valence_band_top_eV": {"+1": 0.75, "0": 1.34, "-1": 2.23}, "formation_energy_with_fermi_level_in_mid_gap_eV": 1.05, "growth_for_these_energies": {"favours_the_defect": "most", "chemical_potentials_from_elements_at_0_K_eV": {"H": -0.71}, "in_equilibrium_with": ["H₂ gas at 1000 K and 1 bar"]}}, "ground_state": {"method": "r²SCAN+rVV10", "program": "our DFT code", "energy_above_hull_meV_per_atom": 9, "magnetic_order": "none"}, "notes_on_the_results": {"notes": ["Charges from +1 to −1 were calculated, in a supercell of 84 atoms whose images lie 12.3 Å apart. There, at one mean-value k-point, away from Γ, VASP relaxed 14 defect structures with PBEsol, and then, with r²SCAN+rVV10, the best at each charge that the defect held. A relaxation stops, often at its first step in the second functional, once it is predicted to gain under 4 meV more in the first or 8 meV in the second, and that gain is counted. One that runs out of steps may have up to 50 meV left. The size correction (after Kumagai and Oba) uses a static permittivity of 22 to 31 by axis, from our DFT code's perturbation theory with r²SCAN. That functional gives this crystal a direct gap of only 0.44 eV, so the permittivity is a rough one, from a coarse k-mesh that avoids the points of high symmetry.", "Aligned by the mean electrostatic potential, HSE06's valence-band top lies 0.11 eV below r²SCAN+rVV10's, and its conduction-band bottom 0.08 eV above r²SCAN+rVV10's, whose gap is 0.40 eV with the supercell's settings. Unless it is said below, a deep level stays put while those edges move, so its depth changes by that edge's shift.", "The level (+1/0) is shallow: no deeper state of its electron was found by a search that began in PBEsol, and a hydrogen-like model with a calculated band mass of 0.18 free-electron masses binds it by under 0.01 eV. No negative state was found to be stable in the gap (though the crossing (+1/−1) lies only 0.14 eV inside the conduction band).", "At a charge of +1, it has 1 In at 1.74 Å, and one In atom has moved 0.8 Å away from it.", "At a charge of −1 it or the atoms near it can rearrange, but the best such structure that was found misses being stable by 0.29 eV where it comes nearest: it has 2 In at 1.89 Å.", "The remaining notes are on the crystal's structure and ground state.", "In r²SCAN+rVV10, a gap as narrow as this crystal's is often half the real one, or less."]}, "run_times": {"this_property": ["Our DFT code, r²SCAN single point (28 atoms, 12 k-points): 23 s on 4 vCPUs (AMD EPYC).", "Our DFT code, r²SCAN single point (28 atoms, 60 k-points): 19 s on 16 vCPUs (AMD EPYC).", "Our DFT code, r²SCAN single point with band energies, 4 runs (28 atoms, 32 k-points): from 16 s (bands at 7 k-points) to 42 s (bands at 70 k-points) on 16 vCPUs (AMD EPYC), summing to 95 s.", "Our DFT code, r²SCAN single point with band energies (28 atoms, 24 k-points, bands at 4 k-points): 49 s on 4 vCPUs (Intel Xeon Platinum 8488C).", "Our DFT code, HSE06 single point with band energies (28 atoms, 12 k-points, bands at 3 k-points): 3.5 min on 32 vCPUs (Intel Xeon).", "Our DFT code, r²SCAN DFPT permittivity and Born charges with their ground state (28 atoms, 12 k-points): 12 min on 16 vCPUs (AMD EPYC).", "Our DFT code, r²SCAN DFPT Γ-point phonons with their ground state (28 atoms, 12 k-points): 4.1 min on one H100 GPU.", "pydefect, finite-size charge corrections, 14 runs: 2 to 3 s each on 4 vCPUs (AMD EPYC), summing to 37 s.", "Its runs, timed or not, include those on the perfect crystal, and any on an element, but not those behind its hull of competing phases."]}}